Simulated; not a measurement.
{"formula": "LiGdYbS3", "space_group": "C2/m", "property": "magnetic ground state among collinear orders", "method": {"name": "r²SCAN", "program": "dft", "known_error": "On compounds whose moments are Gd's in our tests, it told rightly whether a magnet has a net moment or is an antiferromagnet in 74 of 88, and gave a net moment to 14 of the 68 antiferromagnets. Its competing phases and elements may have used any of our builds. Put on one zero, their energies agreed within 0.13 meV per atom in nine of ten, but about one magnetic run in fifty ended in another state."}, "notes": ["The moments are spins alone, and a site's is that within a sphere whose radius is about 0.4 of its atom's shortest bond.", "The values with spin–orbit coupling rest on a further run, with no atom moved and the spins started along c. All the others leave it out.", "r²SCAN binds trivalent Yb too weakly, by about 0.6 eV for each Yb atom beyond its usual error, and divalent YbCl₂ by 0.4, in our tests against measurement.", "r²SCAN can choose the wrong magnetic order in a metal."], "caution": "Some of these results are doubtful; see the notes after them.", "structure": {"cell": {"a": 16.822, "b": 3.837, "c": 8.022, "beta": 104.11}, "sites": [["Li", "4i", -0.0032, 0, 0.6978], ["Gd", "4i", 0.3334, 0, 0.4038], ["Yb", "4i", 0.3673, 0, 0.9332], ["S", "2a", 0, 0, 0], ["S", "2d", 0, 0.5, 0.5], ["S", "4i", 0.1651, 0, 0.344], ["S", "4i", 0.177, 0, 0.8406]], "relaxed_in": "r²SCAN", "starting_structure": "a calculated one from the Open Quantum Materials Database"}, "values": {"magnetic_order": "antiferromagnetic", "kind_of_order_is_decided_in_this_method": false, "net_moment_μB_per_formula_unit": 0.0, "site_moments_μB": {"Gd": [6.97, -6.97], "Yb": [-0.05, -0.11]}, "with_spin_orbit": {"sizes_of_spin_moments_μB": {"Gd": 6.95}, "net_spin_moment_μB_per_formula_unit": 0.06}, "without_it_on_the_same_k_points": {"sizes_of_spin_moments_μB": {"Gd": 6.97}, "net_spin_moment_μB_per_formula_unit": 0.08}, "list_of_orders": [{"order": "the ground state's order (spins opposed in all of the Gd–Gd pairs at 4.00 Å, all at 5.44 Å and all at 6.68 Å)", "energy_meV_per_magnetic_atom": -1.7}, {"order": "spins opposed in all of the Gd–Gd pairs at 4.00 Å, none at 5.44 Å and all at 6.68 Å", "energy_meV_per_magnetic_atom": -0.7}, {"order": "spins opposed in all of the Gd–Gd pairs at 4.00 Å, all at 5.44 Å and none at 6.68 Å", "energy_meV_per_magnetic_atom": -0.7}, {"order": "spins opposed in all of the Gd–Gd pairs at 4.00 Å, none at 5.44 Å and none at 6.68 Å", "energy_meV_per_magnetic_atom": -0.2}, {"order": "parallel spins", "energy_meV_per_magnetic_atom": 0}]}, "ground_state": {"method": "r²SCAN", "program": "dft", "energy_above_hull_meV_per_atom": 41}, "notes_on_the_results": {"notes": ["By their coarse meshes of k-points, the list's energies can be several meV off.", "The magnetic order is undecided, since the lowest states are too close to rank with confidence. One of them has a net moment of 7.0 μB per formula unit, and the values are for another. Spins are parallel out to 3.84 Å, and opposed in all of the Gd–Gd pairs at 4.00 Å and in all at 5.44 Å. The spins form alternating (100) layers, 2.7 to 5.4 Å apart. The pairs that S bridges at over 140° are Gd–S–Gd at 5.44 Å (180°), all opposed.", "This is the lowest state found from ten collinear starts. The list's distances and energies, per Gd, are from rougher runs with fewer k-points, on the structure relaxed from parallel spins. With the full k-points, and relaxed only where that promised a gain, this state lies 1.7 meV per Gd below parallel spins. Relaxing this order promised next to no gain, so its structure is the one to which the parallel start relaxed. The list leaves out further states, from +0.5 up.", "r²SCAN puts ytterbium's filled 4f states too high, which often closes a gap. In that functional the crystal's electrons nearly fill whole bands, so the real one may well be a semiconductor.", "Spin–orbit coupling takes the ground state's density of states at the Fermi level from 0.39 to 1.88 per eV per atom. So large a change may come from a sharp peak, and is then unreliable."]}}